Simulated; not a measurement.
{"formula": "Ba2CaAg3Sb4", "space_group": "P-4m2", "property": "orbital make-up of the electronic states", "method": {"name": "r²SCAN+rVV10, with Löwdin's projections of the states", "program": "our DFT code", "known_error": "In our tests on 61 crystals, our DFT code and VASP agreed within 0.05 eV on a centre and 1 point on a share nine times in ten, but another choice of orbitals often changes a share by 10 to 60% of itself, and typically moves a centre by 0.1 eV, or by 0.3 for an early metal's d and 0.7 for a metal's p."}, "notes": ["Our DFT code projects the states on free atoms' orbitals, made orthogonal by Löwdin's method, and our own script averages over energy, so counts and shares are approximate.", "A shell's centre is the mean energy of the middle 80% of its filled states, over all its element's atoms, and its marks are the means around their 10% and 90% points. Its count includes its share of the bonds, so a formally empty shell has one too.", "Energies are from the Fermi level, and states are counted down to −12 eV, or −17 for Ba 5p, Sb 5s and Sb 5p. A shell may have gaps between its marks, so its centre is a mean and needn't be a level. Weight in a distant band can pull a mark far out, and the centre too.", "Densities of states are of both spins, and are converged to about 5%, except beside narrow peaks and in dips. Those at the Fermi level are averaged over about 0.1 eV, so beside a steep edge they take in its tail.", "The rest of the states lies in shells that aren't named, such as most elements' outer s, or in no orbital, as between the atoms. Most metals' empty p shells aren't projected on, so their neighbours' counts and shares take in part of that weight.", "The empty d shells of Ba and Ca are projected on for the shares, and not for the counts.", "The d shells of Ba and Ca are wide enough to take in part of the neighbours' states, so their weight at the Fermi level can be too high.", "These states are calculated without spin–orbit coupling, which would split Ba 5p and Sb 5p."], "values": {"filled_shells": {"Ba 5p": {"electrons_per_atom": 6.0, "centre_eV": -14.06, "lower_mark_eV": -14.2, "upper_mark_eV": -13.8}, "Ag 4d": {"electrons_per_atom": 9.9, "centre_eV": -4.98, "lower_mark_eV": -5.6, "upper_mark_eV": -3.9}, "Sb 5s": {"electrons_per_atom": 1.8, "centre_eV": -9.27, "lower_mark_eV": -10.6, "upper_mark_eV": -5.0}, "Sb 5p": {"electrons_per_atom": 4.3, "centre_eV": -2.47, "lower_mark_eV": -5.4, "upper_mark_eV": -0.9}}, "states_at_the_fermi_level_per_eV_per_atom": 0.12, "mean_states_per_eV_per_atom_in_ranges_from_the_fermi_level": {"−1.5 to 0 eV": 0.41, "−0.3 to 0 eV": 0.15, "0 to 0.3 eV": 0.1, "0 to 1.5 eV": 0.3}, "shares_at_the_fermi_level_percent": {"Sb 5p": 65, "Ba 5d": 12, "Ag 4d": 8, "Sb 5s": 7, "Ca 3d": 2, "the rest": 6}, "states_at_the_fermi_level_per_eV_per_atom_of_its_element": {"Ba 5d": 0.071, "Ca 3d": 0.023, "Ag 4d": 0.032, "Sb 5s": 0.02, "Sb 5p": 0.19}}, "structure": {"cell": {"a": 4.884, "c": 12.038}, "sites": [["Ba", "2g", 0, 0.5, 0.2672], ["Ca", "1a", 0, 0, 0], ["Ag", "1b", 0.5, 0.5, 0], ["Ag", "2g", 0, 0.5, 0.6239], ["Sb", "1c", 0.5, 0.5, 0.5], ["Sb", "1d", 0, 0, 0.5], ["Sb", "2g", 0, 0.5, 0.8524]], "relaxed_in": "r²SCAN+rVV10", "starting_structure": "a calculated one from the Alexandria database"}, "ground_state": {"method": "r²SCAN+rVV10", "program": "our DFT code", "energy_above_hull_meV_per_atom": 47, "magnetic_order": "none"}, "notes_on_the_results": {"notes": ["Within 1.5 eV of the Fermi level the density of states, per eV and atom and averaged over about 0.1 eV, is highest (0.94) at the lower end of that range. Within 1.5 eV of the Fermi level it is lowest (0.10) at +0.30 eV."]}, "run_times": {"this_property": ["Our DFT code, r²SCAN+rVV10 single point with density of states, 2 runs (10 atoms, 147 k-points, 1,176-point k-mesh for the density of states): 40 to 48 s each on 16 vCPUs (AMD EPYC).", "Of these, the runs added for the analysis of the shells (methods run: r²SCAN+rVV10) used 11 vCPU-minutes.", "Of these, the runs added for the analysis of the Fermi level (methods run: r²SCAN+rVV10) used 13 vCPU-minutes.", "A calculation may also rest on runs that weren't added for it."]}}